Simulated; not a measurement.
{"formula": "ScFe2Ge2", "space_group": "Pbcm", "property": "magnetocrystalline anisotropy and orbital moments", "method": {"name": "r²SCAN with spin–orbit coupling, by second variation with a local stand-in for r²SCAN's exchange–correlation kernel in the spins' response", "program": "dft", "known_error": "Our tests hardly cover such a crystal, and so don't give its error."}, "notes": ["Orbital moments are means over a site's atoms, within atomic spheres, in second variation, and positive where parallel to the atom's spin.", "The finest k-mesh has 1,458 points, with 161 empty bands and a smearing of 0.05 eV.", "The anisotropy is for 0 K, and includes the dipolar energy. We haven't tested the orbital moments against measurements.", "The remaining notes are on the crystal's structure and ground state.", "r²SCAN puts the magnetic metals Cr, Fe and Co too low in energy beside many of their compounds, so one that has been made can seem unstable, most of all where that element is among its competing phases.", "r²SCAN can choose the wrong magnetic order, or give one to a crystal that really has none."], "caution": "Some of these results are doubtful; see the notes after them.", "values": {"anisotropy_constant_MJ_per_m3": 0.049, "anisotropy_energy_meV_per_magnetic_atom": 0.011, "easy_axis": "c", "hard_axis": "b", "direction_is_clear_of_the_known_error": false, "orbital_moments_μB": {"spins along c": {"Sc": 0.0, "Fe1": 0.047, "Fe2": 0.036}, "spins along a": {"Sc": -0.005, "Fe1": 0.049, "Fe2": 0.04}}}, "structure": {"cell": {"a": 7.666, "b": 7.253, "c": 5.211}, "sites": [["Sc", "4d", 0.2451, 0.0939, 0.25], ["Fe", "4c", 0.6158, 0.25, 0], ["Fe", "4d", 0.1135, 0.4867, 0.25], ["Ge", "4c", 0.9505, 0.25, 0], ["Ge", "4d", 0.4134, 0.442, 0.25]], "relaxed_in": "r²SCAN", "starting_structure": "a guess, made by putting other elements into another crystal's structure, and relaxing or resizing it with learned potentials"}, "ground_state": {"method": "r²SCAN", "program": "dft", "energy_above_hull_meV_per_atom": 42, "magnetic_order": "antiferromagnetic"}, "notes_on_the_results": {"notes": ["In the calculated order, spins are parallel out to 3.11 Å, and opposed in all of the Fe2–Fe2 pairs at 3.14 Å and in all at 4.02 Å. An element's sites are numbered as they come in the structure. The real crystal's pattern can be another.", "These values may be far off, even in sign, since it is an insulator whose Fe has 4 of one spin's d orbitals, and none of the other's, over 80% full.", "Spin–orbit coupling is added to the collinear state by second variation. In r²SCAN the spin moments within atomic spheres are Sc ±0.07, Fe1 ±2.53, Fe2 ±1.62 μB. Without spin–orbit coupling, and on a rough k-mesh, the gap is about 0.3 eV.", "The easiest direction comes out as c. Spins along a cost 0.0111 meV per magnetic atom more, and along b, the hardest, 0.0131. The barrier between the first two is K = 0.049 MJ/m³, to within about 0.013 from the k-points and their smearing. K is less than semilocal functionals usually miss by in an insulator, so which direction is easier isn't settled.", "In meV per magnetic atom, the energy along a less that along c is made of −0.033 from spin–orbit coupling in second variation and +0.044 from the dipolar fields of every atom's moment, an anion's too (without a sample's shape). Half the change in each element's spin–orbit energy is Sc +0.010, Fe −0.005, Ge −0.036. That splits what two elements cause together equally between them, and would add up to the first part if second order were exact.", "The remaining notes are on the crystal's structure and ground state.", "Another structure of this formula, one built by analogy with a form of YFe₂Ge₂, in space group I4/mmm, lies 22 meV per atom below the crystal.", "Calculated moments can open a gap as narrow as this crystal's in one that is really a metal, as r²SCAN's do in TaSe₂, though a real gap may also be wider."]}, "run_times": {"this_property": ["r²SCAN single point with force-theorem magnetic anisotropy, 3 runs (20 atoms, 54 k-points, spin-polarised): from 3.4 min to 18 min (1,458-point k-mesh for the non-self-consistent bands) on 16 vCPUs (Intel Xeon), summing to 28 min.", "pymatgen, Ewald sums of magnetic dipoles: 1 s on 4 vCPUs (AMD EPYC).", "Together these used 7.6 vCPU-hours."]}}